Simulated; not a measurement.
{"formula": "BiZnO2Cl", "space_group": "P2_1/m", "property": "spin–orbit splittings at the band edges", "method": {"name": "r²SCAN with spin–orbit coupling", "program": "dft", "known_error": "In our tests on 11 semiconductors with no atom heavier than tellurium, r²SCAN's split-off energies were typically 5% under the measured ones (in Carrier and Wei, arXiv:cond-mat/0403409), while its gaps are usually too narrow, and its spin splittings have had only one test against measurement (Sakano et al., arXiv:1205.3005)."}, "notes": ["The bands, and so the gap, were made self-consistent with spin–orbit coupling, with no atom moved.", "The crystal has an inversion, which with time reversal keeps every level twofold, so no band's spins are split.", "Coordinates of k are in the reciprocal axes of the conventional cell.", "The remaining notes are on the crystal's structure and ground state.", "Without spin–orbit coupling, a wide gap in r²SCAN+rVV10 of an oxide of Bi is typically within about 10% of the measured edge of absorption.", "With spin–orbit coupling a gap in r²SCAN+rVV10 is usually too narrow, so it needn't be nearer the real one than the gap without."], "structure": {"cell": {"a": 6.048, "b": 4.112, "c": 7.127, "beta": 88.94}, "sites": [["Bi", "2e", 0.2068, 0.25, 0.1161], ["Zn", "2e", 0.0981, 0.25, 0.627], ["O", "2e", 0.0067, 0.25, 0.3632], ["O", "2e", 0.9508, 0.25, 0.8918], ["Cl", "2e", 0.4666, 0.25, 0.7016]], "relaxed_in": "r²SCAN+rVV10", "starting_structure": "a calculated one, made by putting other elements into a structure from the Materials Project or the Crystallography Open Database and relaxing it with the learned potential PET-OMat"}, "values": {"r²SCAN_gap_without_the_coupling_eV": 3.91, "r²SCAN_gap_with_the_coupling_eV": 3.59, "valence_top_at": "zone-boundary point k = (0.5, 0, 0.5)", "conduction_bottom_at": "near k = (0.15, 0, 0.08)", "valence_spin_splitting_meV": 0, "valence_spin_splitting_coefficient_α_eV_Å": 0, "conduction_spin_splitting_meV": 0, "conduction_spin_splitting_coefficient_α_eV_Å": 0}, "ground_state": {"method": "r²SCAN+rVV10", "program": "dft", "energy_above_hull_meV_per_atom": 76, "magnetic_order": "none"}, "notes_on_the_results": {"notes": ["Without the coupling, neither edge is a threefold level that lies clear of the other bands, so no split-off energy is given."]}, "run_times": {"this_property": ["r²SCAN single point, 2 runs (10 atoms): 9 s (48 k-points) and 24 s (216 k-points) on 4 vCPUs (Intel Xeon).", "r²SCAN single point with band energies, 3 runs (10 atoms, 48 k-points): from 10 s (bands at 25 k-points) to 17 s (bands at 117 k-points) on 4 vCPUs (Intel Xeon), summing to 41 s.", "r²SCAN+SOC single point with band energies (10 atoms, 48 k-points, with a search for the band edges over many further k-points): 11 s on 16 vCPUs (Intel Xeon).", "Together these used 7.9 vCPU-minutes."]}}